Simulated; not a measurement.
{"formula": "Ca3AuIn3Ge2", "space_group": "P-62m", "property": "relaxed structure and formation energy", "method": {"name": "r²SCAN", "program": "dft", "known_error": "On alloys and other crystals with few anions or none in our tests, it missed measured formation enthalpies by 0.05 eV per atom and volumes by 1.5% on average. Its competing phases and elements may have used any of our builds. Put on one zero, their energies agreed within 0.13 meV per atom in nine of ten, but about one magnetic run in fifty ended in another state."}, "notes": ["A learned potential took the relaxation's first steps, and DFT finished it. No distortion of lower symmetry was looked for, except any that an order of spins or orbitals brings, so the crystal may be unstable against one.", "The values with spin–orbit coupling rest on a further run, with no atom moved. All the others leave it out.", "The hull is built from a list of measured and predicted phases of these elements, in the same method. Most of those were relaxed by a learned potential and then loosely by DFT, which in a few left the potential's cell as it was.", "In our tests the cohesive energies of 22 transition metals missed by 0.4 eV per atom on average, and a compound carries its elements' errors in proportion.", "The states at the Fermi level are averaged over about 0.1 eV.", "The formation energy is relative to fcc Ca, fcc Au, tetragonal In and diamond Ge.", "Our list of phases has no other structure of this formula, so none was compared."], "structure": {"cell": {"a": 7.385, "c": 4.482}, "sites": [["Ca", "3f", 0.4175, 0, 0], ["Au", "1a", 0, 0, 0], ["In", "3g", 0.751, 0, 0.5], ["Ge", "2d", "1/3", "2/3", 0.5]], "relaxed_in": "r²SCAN", "before_relaxation": {"source": "a calculated one from the Alexandria database", "space_group": "P-62m", "cell": {"a": 7.47, "c": 4.51}, "sites": [["Ca", "3f", 0.4175, 0, 0], ["Au", "1a", 0, 0, 0], ["In", "3g", 0.7506, 0, 0.5], ["Ge", "2d", "1/3", "2/3", 0.5]]}}, "values": {"formation_energy_eV_per_atom": -0.686, "energy_above_hull_meV_per_atom": 0, "cohesive_energy_eV_per_atom": 3.42, "band_gap_eV": 0.0, "states_at_fermi_level_per_eV_per_atom": 0.17, "unenhanced_sommerfeld_coefficient_mJ_per_K2_per_mol_of_atoms": 0.41, "density_g_per_cm3": 6.33, "volume_Å3_per_atom": 23.52, "magnetic_order": "none", "formation_energy_with_spin_orbit_eV_per_atom": -0.694, "band_gap_with_spin_orbit_eV": 0.0, "states_at_fermi_level_with_spin_orbit_per_eV_per_atom": 0.17, "dimensions_of_bonding": 3, "is_polar": false, "nearest_neighbours_Å": {"In–Ge": 2.83, "Au–In": 2.9, "Ca–Au": 3.08}, "neighbours": {"Ca": "1 Au at 3.08 Å, 4 Ge at 3.15 Å, 6 In (2 at 3.33 and 4 at 3.50 Å) and 4 Ca at 3.84 Å", "Au": "6 In at 2.90 Å and 3 Ca at 3.08 Å", "In": "2 Ge at 2.83 Å, 2 Au at 2.90 Å, 2 In at 3.18 Å and 6 Ca (2 at 3.33 and 4 at 3.50 Å)", "Ge": "3 In at 2.83 Å and 6 Ca at 3.15 Å"}, "lowest_mixture_of_other_formulas": [{"formula": "CaIn2", "space_group": "P6_3/mmc", "share_of_atoms": 0.5, "formation_energy_eV_per_atom": -0.594, "structure_is_from": "the Materials Project"}, {"formula": "CaAuGe", "space_group": "Pnma", "share_of_atoms": 0.333, "formation_energy_eV_per_atom": -0.788, "structure_is_from": "the Materials Project"}, {"formula": "CaGe2", "space_group": "R-3m", "share_of_atoms": 0.167, "formation_energy_eV_per_atom": -0.56, "structure_is_from": "the Materials Project"}], "energy_above_that_mixture_meV_per_atom": -33}, "notes_on_the_results": {"notes": ["The relaxed crystal is itself among the listed phases, one from Alexandria.", "No moments survive from a start with parallel spins.", "Its electrons could fill whole bands, but these overlap the next by at least 1.05 eV."]}, "run_times": {"relaxation_and_ground_state": ["The learned potential PET-MAD, first guess at the structure, which DFT may not use (9 atoms): 14 s on 4 vCPUs (AMD EPYC).", "r²SCAN single point, 4 runs (9 atoms): from 20 s (45 k-points, spin-polarised) to 41 s (539 k-points) on 4 vCPUs (Intel Xeon), summing to 1.9 min.", "r²SCAN relaxation (9 atoms, 200 k-points, 4 steps): 39 s on 4 vCPUs (Intel Xeon).", "r²SCAN relaxation (9 atoms, 539 k-points, 4 steps): 26 s on 16 vCPUs (Intel Xeon).", "r²SCAN single point with band energies (9 atoms, 243 k-points, bands at 116 k-points): 21 s on 16 vCPUs (Intel Xeon).", "r²SCAN single point with density of states (9 atoms, 112 k-points, 896-point k-mesh for the density of states): 49 s on 4 vCPUs (Intel Xeon).", "r²SCAN+SOC single point with density of states (9 atoms, 112 k-points, 896-point k-mesh for the density of states): 14 s on 16 vCPUs (AMD EPYC).", "Together these used 31 vCPU-minutes."]}}